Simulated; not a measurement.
{"formula": "C18H14ClN3O3", "space_group": "P-1", "property": "orbital make-up of the electronic states", "method": {"name": "r²SCAN+rVV10, with Löwdin's projections of the states", "program": "our DFT code", "known_error": "In our tests on 61 crystals, our DFT code and VASP agreed within 0.05 eV on a centre and 1 point on a share nine times in ten, but another choice of orbitals often changes a share by 10 to 60% of itself, and typically moves a centre by 0.1 eV, or by 0.3 for an early metal's d and 0.7 for a metal's p."}, "notes": ["Our DFT code projects the states on free atoms' orbitals, made orthogonal by Löwdin's method, and our own script averages over energy, so counts and shares are approximate.", "A shell's centre is the mean energy of the middle 80% of its filled states, over all its element's atoms, and its marks are the means around their 10% and 90% points. Its count includes its share of the bonds, so a formally empty shell has one too.", "What a shell has below the lowest energy that is counted, as in the 2s bands of N, O and F, is left out, so its count can be short.", "Energies are from the valence-band top, and states are counted down to −12 eV. A shell may have gaps between its marks, so its centre is a mean and needn't be a level. Weight in a distant band can pull a mark far out, and the centre too.", "The shares of the highest filled and the lowest empty state are means over any states that are degenerate with them. Those within 0.3 eV can differ, since a flatter band nearby can outweigh that state.", "The rest of the states lies in shells that aren't named, such as most elements' outer s, or in no orbital, as between the atoms.", "The remaining notes are on the crystal's structure and ground state.", "In a crystal of molecules, the gap in r²SCAN+rVV10 was typically 35 to 45% narrower than by G₀W₀ in our tests."], "structure": {"cell": {"a": 8.229, "b": 8.814, "c": 11.682, "alpha": 75.8, "beta": 69.63, "gamma": 77.71}, "sites": [["C", "2i", 0.0158, 0.0446, 0.3481], ["C", "2i", 0.0616, 0.0833, 0.6461], ["C", "2i", 0.0878, 0.8084, 0.64], ["C", "2i", 0.1831, 0.2367, 0.3407], ["C", "2i", 0.1783, 0.0992, 0.9327], ["C", "2i", 0.1779, 0.2607, 0.8941], ["C", "2i", 0.2001, 0.0626, 0.333], ["C", "2i", 0.2346, 0.0219, 0.0337], ["C", "2i", 0.2405, 0.0601, 0.632], ["C", "2i", 0.2396, 0.3403, 0.9561], ["C", "2i", 0.2649, 0.7829, 0.626], ["C", "2i", 0.2932, 0.1004, 0.0982], ["C", "2i", 0.2988, 0.2622, 0.0556], ["C", "2i", 0.2956, 0.7736, 0.1543], ["C", "2i", 0.3398, 0.912, 0.6231], ["C", "2i", 0.3412, 0.0153, 0.2131], ["C", "2i", 0.3635, 0.8389, 0.2201], ["C", "2i", 0.4416, 0.7344, 0.303], ["H", "2i", 0.0114, 0.7991, 0.3506], ["H", "2i", 0.0411, 0.5905, 0.6175], ["H", "2i", 0.1345, 0.3229, 0.8153], ["H", "2i", 0.1353, 0.0321, 0.885], ["H", "2i", 0.2223, 0.409, 0.4738], ["H", "2i", 0.2432, 0.9929, 0.4117], ["H", "2i", 0.2482, 0.5891, 0.1037], ["H", "2i", 0.3022, 0.1595, 0.6264], ["H", "2i", 0.2996, 0.4257, 0.5717], ["H", "2i", 0.3429, 0.6684, 0.6165], ["H", "2i", 0.3512, 0.3252, 0.1006], ["H", "2i", 0.3192, 0.5355, 0.2342], ["H", "2i", 0.4638, 0.05, 0.2089], ["H", "2i", 0.4783, 0.8949, 0.612], ["O", "2i", 0.1887, 0.4383, 0.5548], ["O", "2i", 0.2268, 0.8615, 0.0659], ["O", "2i", 0.3016, 0.3071, 0.3349], ["N", "2i", 0.0146, 0.3016, 0.3561], ["N", "2i", 0.2854, 0.6207, 0.1673], ["N", "2i", 0.4916, 0.3554, 0.6299], ["Cl", "2i", 0.2441, 0.5426, 0.9056]], "relaxed_in": "r²SCAN+rVV10", "starting_structure": "a measured one from the Crystallography Open Database"}, "values": {"filled_shells": {"C 2p": {"electrons_per_atom": 2.6, "centre_eV": -5.1, "lower_mark_eV": -9.4, "upper_mark_eV": -1.1}, "H 1s": {"electrons_per_atom": 0.6, "centre_eV": -6.4, "lower_mark_eV": -9.8, "upper_mark_eV": -3.3}, "O 2p": {"electrons_per_atom": 4.5, "centre_eV": -4.43, "lower_mark_eV": -8.0, "upper_mark_eV": -1.4}, "N 2p": {"electrons_per_atom": 3.7, "centre_eV": -5.06, "lower_mark_eV": -9.6, "upper_mark_eV": -1.1}, "Cl 3p": {"electrons_per_atom": 5.0, "centre_eV": -3.63, "lower_mark_eV": -6.8, "upper_mark_eV": -2.0}}, "shares_within_0.3_eV_of_the_valence_band_top_percent": {"C 2p": 62, "N 2p": 25, "O 2p": 9, "H 1s": 1, "Cl 3p": 1, "the rest": 2}, "shares_within_0.3_eV_of_the_conduction_band_bottom_percent": {"C 2p": 81, "N 2p": 6, "O 2p": 3, "H 1s": 2, "Cl 3p": 1, "the rest": 7}, "shares_of_the_highest_filled_state_percent": {"C 2p": 64, "N 2p": 24, "O 2p": 9, "H 1s": 1, "the rest": 2}, "shares_of_the_lowest_empty_state_percent": {"C 2p": 87, "H 1s": 2, "O 2p": 2, "N 2p": 2, "the rest": 7}}, "ground_state": {"method": "r²SCAN+rVV10", "program": "our DFT code", "energy_above_hull_meV_per_atom": 249, "magnetic_order": "none"}, "notes_on_the_results": {"notes": ["The remaining notes are on the crystal's structure and ground state.", "Its volume ends 8% smaller than in the measured structure from which it began. The calculation leaves out thermal and zero-point expansion."]}, "run_times": {"this_property": ["Our DFT code, r²SCAN+rVV10 single point with density of states (78 atoms, 36 k-points, 336-point k-mesh for the density of states): 7.7 min on 16 vCPUs (Intel Xeon)."]}}